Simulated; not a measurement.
{"property": "how strain changes a point defect's energies", "host": "bcc W", "formula": "W", "defect": "Zn on a site of W", "symbol": "Zn_W", "method": "Plane-wave PAW DFT, in a supercell of 128 sites with 6×6×6 k-points, Methfessel–Paxton smearing of 0.2 eV and the defect's own symmetry, at 0 K and without vibrations, dispersion or spin–orbit coupling. It started on that site and was rattled and relaxed, and no other site was searched. PBEsol relaxed the atoms to 0.005 eV/Å without strain, and to 0.01 at each strain of the series. r²SCAN and RPBE each moved the atoms again, without strain. Each method has its own lattice and elastic constants, and its cutoff's middle is 390 eV in PBEsol, 450 eV in r²SCAN and 390 eV in RPBE. Each relaxed cell was searched for lower electronic states of that symmetry. A strained one starts from the unstrained structure and magnetic order, so another form may come lower under strain. Dipoles come from the stress less the perfect supercell's, averaged over the defect's own symmetry.", "known_error": "On about 4×4×4 k-points the main method (PBEsol, or RPBE in Fe, Co and Ni) missed 63 measured volumes of solutes and vacancies in elemental metals by just over 25% of their mean size on average, with every clear sign right, which narrowly fails a mark that was set beforehand. It was worst in iron and for both vacancies that were checked, whose contractions came out about twice the measured ones. No compound was checked. The series' departures from straight lines depend on the k-mesh, and are unsure.", "definitions": "Strain and stress are positive in tension. The conventional cell's a lies along x and its b in the plane of x and y, and tensors are listed as xx, yy, zz, yz, xz and xy. The elastic dipole is minus the formation energy's slope in the strain, with the atoms' chemical potentials fixed. The relaxation volume is that energy's slope in the pressure, where 1 Å³ is 6.24 meV/GPa. It's the crystal's change of volume at a fixed number of sites. An atom's listed neighbours are only its nearest, and may leave out bonds that are over about a tenth longer. Under biaxial strain the crystal is a film on the named plane with a free face, and under uniaxial stress a bar along the named direction with free sides, both by linear elasticity.", "notes": [], "host_crystal": {"space_group": "Im-3m", "a_b_c_Å": {"PBEsol": [3.154, 3.154, 3.154], "r²SCAN": [3.169, 3.169, 3.169], "RPBE": [3.197, 3.197, 3.197]}, "volume_per_atom_Å3": {"PBEsol": 15.69, "r²SCAN": 15.91, "RPBE": 16.34}, "bulk_modulus_GPa": {"PBEsol": 322, "r²SCAN": 319, "RPBE": 293}, "elastic_constants_in_PBEsol_GPa": {"C11": 549, "C12": 209, "C44": 149}}, "structure_in_PBEsol": {"point_group_within_0.04_Å": "m-3m", "in_words": "One Zn has 8 W at 2.75 Å, and lies on a site of W, which in the perfect crystal has 8 neighbours at a mean 2.73 Å.", "nearest_atoms_Å": ["Zn 0.00 0.00 0.00", "W 1.59 1.59 -1.59", "W -1.59 -1.59 1.59", "W -1.59 -1.59 -1.59", "W -1.59 1.59 -1.59", "W 1.59 1.59 1.59", "W 1.59 -1.59 -1.59", "W 1.59 -1.59 1.59", "W -1.59 1.59 1.59"]}, "Bader_charges_and_volumes_in_PBEsol": "Zn -0.01 e and 12.1 Å³", "elastic_dipole_eV": {"PBEsol": [-3.5, -3.5, -3.5, 0.0, 0.0, 0.0], "r²SCAN": [-3.4, -3.4, -3.4, 0.0, 0.0, 0.0], "RPBE": [-2.5, -2.5, -2.5, 0.0, 0.0, 0.0]}, "relaxation_volume_Å3": {"PBEsol": -1.7, "r²SCAN": -1.7, "RPBE": -1.4}, "slopes_of_the_formation_energy": {"meV_per_%_of_biaxial_strain": {"(1 1 0)": {"PBEsol": 41, "r²SCAN": 41, "RPBE": 29}}, "meV_per_%_of_strain_under_uniaxial_stress": {"[1 0 0]": {"PBEsol": 16, "r²SCAN": 16, "RPBE": 11}}}, "agreement_of_the_methods": "Each of the defect's volumes and slopes has 3 methods. Of the 3 that aren't close to zero, they agree on every sign, and their range is a median 28% of the largest size.", "series_in_PBEsol": {"hydrostatic_pressure": {"volume_change_%": [-1.5, 0.0, 1.5], "pressure_GPa": [5.0, 0.0, -4.67], "defect": {"change_in_formation_energy_meV": [-57, 0, 48], "mean_distance_from_Zn_to_its_8_nearest_W_Å": [2.738, 2.753, 2.769]}}, "biaxial_strain_on_(1 1 0)": {"strain_%": [-2.0, -1.0, 0.0, 1.0, 2.0], "stress_GPa": [-12.59, -5.97, 0.0, 5.35, 10.14], "volume_change_per_unit_strain": 1.17, "defect": {"change_in_formation_energy_meV": [-118, -51, 0, 30, 45], "mean_distance_from_Zn_to_its_8_nearest_W_Å": [2.728, 2.741, 2.753, 2.766, 2.779]}}, "uniaxial_stress_along_[1 0 0]": {"strain_%": [-1.0, 0.0, 1.0], "stress_GPa": [-4.45, 0.0, 4.21], "volume_change_per_unit_strain": 0.45, "defect": {"change_in_formation_energy_meV": [-24, 0, 8], "mean_distance_from_Zn_to_its_8_nearest_W_Å": [2.749, 2.753, 2.758]}}}, "run_times": ["PBEsol relaxation, in the DFT code (128 atoms): 43 s on 32 vCPUs (AMD EPYC).", "PBEsol relaxation and search for lower states of the perfect supercell, in the DFT code (128 atoms): 66 s on 32 vCPUs (AMD EPYC).", "PBEsol relaxation and search for lower states, in the DFT code (128 atoms): 223 s on 32 vCPUs (AMD EPYC).", "PBEsol relaxations and searches for lower states under strain of the perfect supercell, in the DFT code, 3 runs (128 atoms): 230 to 774 s each on 32 vCPUs (AMD EPYC).", "PBEsol relaxations and searches for lower states under strain, in the DFT code, 3 runs (128 atoms): 1,389 to 1,987 s each on 32 vCPUs (AMD EPYC, AMD EPYC 9755).", "r²SCAN relaxation and search for lower states of the perfect supercell, in the DFT code (128 atoms): 96 s on 32 vCPUs (AMD EPYC).", "r²SCAN relaxation and search for lower states, in the DFT code (128 atoms): 486 s on 32 vCPUs (AMD EPYC).", "RPBE relaxation and search for lower states of the perfect supercell, in the DFT code (128 atoms): 68 s on 32 vCPUs (AMD EPYC).", "RPBE relaxation and search for lower states, in the DFT code (128 atoms): 1,178 s on 32 vCPUs (Intel Xeon)."]}